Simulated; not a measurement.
{"formula": "MgTiTeO6", "space_group": "P-31c", "property": "elastic stiffness", "method": {"name": "r²SCAN, from the stresses under strains of about 1% with the atoms relaxed, at 0 K", "program": "dft", "known_error": "In our tests of r²SCAN on semiconductors and insulators without moments, the bulk modulus was typically 6% from the measured one (167 crystals), and the shear modulus 4%, mostly too high (57)."}, "notes": ["The constants are the independent ones, in Voigt's notation, with x along a and y in the plane of a and b.", "The first three moduli are a polycrystal's, as Hill's means of Reuss's and Voigt's bounds, and they give the sound speeds and the Debye temperature. The hydrostatic bulk modulus is a single crystal's, in the limit of zero pressure. The minimum conductivity is Cahill's estimate of what vibrations alone would carry in the same solid fully disordered, at high temperature, and isn't the crystal's.", "An elastically stable crystal can still have unstable vibrations.", "The values leave out spin–orbit coupling.", "The remaining notes are on the crystal's structure and ground state.", "In a wide-gap oxide of Ti, V, Nb, Ta, Mo or W, the gap in r²SCAN is typically 0 to 15% below the measured edge of absorption, by our tests."], "caution": "The crystal's structure or ground state is in some doubt; see the notes after the results.", "values": {"bulk_modulus_GPa": 130, "shear_modulus_GPa": 67.8, "young_modulus_GPa": 173, "poisson_ratio": 0.28, "elastically_stable": true, "elastic_constants_GPa": {"C11": 290, "C12": 133, "C13": 60.8, "C33": 162, "C44": 54.3, "C15": -5.6}, "density_g_per_cm3": 4.88, "hydrostatic_bulk_modulus_GPa": 121, "bulk_modulus_bounds_GPa": [121, 139], "shear_modulus_bounds_GPa": [65.5, 70.1], "universal_anisotropy_index": 0.49, "bulk_over_shear_modulus": 1.92, "young_moduli_along_x_y_z_GPa": [221, 221, 145], "linear_compressibilities_along_x_y_z_per_TPa": [1.66, 1.66, 4.93], "longitudinal_sound_speed_km_per_s": 6.72, "transverse_sound_speed_km_per_s": 3.73, "mean_sound_speed_km_per_s": 4.15, "debye_temperature_K": 553, "minimum_lattice_thermal_conductivity_W_per_m_K": 1.6}, "structure": {"cell": {"a": 5.071, "c": 9.041}, "sites": [["Mg", "2b", 0, 0, 0], ["Ti", "2c", "1/3", "2/3", 0.25], ["Te", "2d", "2/3", "1/3", 0.25], ["O", "12i", 0.0061, 0.3578, 0.6343]], "relaxed_in": "r²SCAN", "starting_structure": "a calculated one from the Alexandria database"}, "ground_state": {"method": "r²SCAN", "program": "dft", "energy_above_hull_meV_per_atom": 54, "magnetic_order": "none"}, "notes_on_the_results": {"notes": ["The remaining notes are on the crystal's structure and ground state.", "The crystal lies 54 meV per atom above another structure of this formula, one from our own calculations in space group P4_2nm."]}, "run_times": {"this_property": ["r²SCAN relaxation in a fixed cell for the elastic constants, 5 runs (18 atoms, 144 k-points): from 8 s (1 step) to 19 s (5 steps) on 16 vCPUs (AMD EPYC), summing to 79 s."]}}